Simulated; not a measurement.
{"step": "Rh(CH2CHCH2)2* → Rh(CH2CHCH2)(CH2CHCH)* + H*", "face": "MnP-type RhSi(011)", "about": "Part of a network of reactions for the thermal atomic layer deposition of RhSi on itself. The slab was cut from the crystal at rev-vdW-DF2's lattice (a = 5.570, b = 3.107, c = 6.393 Å), and is 7.0 Å thick, with its lowest 50% of atoms held and Si outermost. In rev-vdW-DF2 it had the lowest surface energy of 38 endings of 9 low-index faces that aren't polar, each in its smallest cell, at chemical potentials midway between those of the film's equilibria with its two neighbouring solids. In rev-vdW-DF2's tests of this slab with Cl, CO and an adatom, a finer k-mesh than the energies' moved an energy of adsorption by up to 0.02 eV (1.2%), and more held layers by 0.05 eV (3.8%), where the percentages are of those energies' mean size. The film is taken to be this form of the crystal, though it may grow in another, or be amorphous.", "method": "Plane-wave PAW DFT in our DFT code. rev-vdW-DF2 made the structures and vibrations, from starts that learned potentials proposed, and r²SCAN+rVV10, optB88-vdW and RPBE are single points on those structures. optB88-vdW is close kin to rev-vdW-DF2, so their agreement shows little, and RPBE has no dispersion, so it binds large fragments too weakly. A star marks what is adsorbed. Each fragment is alone in its cell on a clean face, where a film that grows is crowded and rough. Energies are electronic, with no zero-point energy unless they say so. The slab is Rh48Si48, with its lowest 48 atoms held, in a cell of 1.58 nm² by 25 Å, with a dipole correction. Its k-mesh is 2×2 shifted for structures and 2×2 shifted for energies, which are extrapolated from a Gaussian smearing of 0.2 eV. Each energy had a search for lower electronic states. rev-vdW-DF2's also tested for a magnet, and the other methods have spin only where it found one. Wavenumbers are with the slab held still, so by the reduced mass the stretch of a bond to one of its atoms is too low, by up to about half where that atom is much the lighter. Reactants and products are each at their lowest found, and apart, from runs that aren't among those timed here. Atoms count as bonded within 1.22 times the sum of their covalent radii plus 0.1 Å, and hollows of different stacking aren't told apart.", "search": "The learned potential PET-MAD began 18 scans and 40 guesses with the bonds half made, and refined the lowest, which it also tried at 24 other places. Another learned potential climbed from 32 copies of the lowest tops. DFT tried 1 of the lowest paths, and a lower one may exist. Moves between sites and conformers are taken to be faster than the step. One calculator jumped between all these structures, which is the likely cause of any warning on its trajectory's energy.", "known_errors": ["Against 15 barriers of small molecules on Ru, Rh, Ir and NiAl, derived from measurements (three are those of functionals that match molecular beams, one of them RPBE), the mean absolute error was 0.41 eV (46% of the mean size) in rev-vdW-DF2, 0.50 (55%) in r²SCAN+rVV10, 0.35 (39%) in optB88-vdW and 0.16 (18%) in RPBE. On average rev-vdW-DF2 put the 7 from the gas 0.56 eV (77%) too low, the 5 splittings on the surface 0.29 eV (31%) too low and the 3 recombinations 0.28 eV (22%) too high. In rev-vdW-DF2, 29 differences between them of over 0.2 eV (0.87 on average) were 58% off, and 86% had the right sign. So rev-vdW-DF2 missed our pass mark (0.2 eV and 25%, with differences under 50% off and 85% right in sign). RPBE met it. Trends between faces are barely tested. No measured case had a halogen, a precursor or a large ligand, or was on Mo or a silicide.", "In all 26 whole reactions that were checked against tabulated enthalpies (of metal halides, carbonyls and RuO₄), all four methods put the way from the gaseous precursor to the film too far uphill, by a mean 1.6 to 1.9 eV a molecule (47% to 57% of the mean size). Their spread doesn't show this error, and how it's shared among the steps is unknown.", "A random 162 steps were searched again on PET-MAD alone, about three times as hard and from another seed. In rev-vdW-DF2 its top was over 0.1 eV lower (about 14% of a typical barrier) in 24, and that much higher in 11. Only 10 of the lower ones were converged saddles that lead to the products, and those were at most 0.5 eV lower.", "As a test of the program alone, VASP made r²SCAN+rVV10 single points on the same structures for 1099 steps of smaller fragments without spin. Its barriers differed from our DFT code's by a mean 0.004 eV (0.6% of their mean size), and by at most 0.03."], "outcome": "The top is a saddle that was converged on DFT's forces, with a negative curvature along its mode. DFT relaxations from its two sides gave the structures before and after it. Those could stop at 0.05 eV/Å, so either may be a shelf and no true minimum.", "top_above_the_reactants_eV": {"rev-vdW-DF2": 0.75, "r²SCAN+rVV10": 0.74, "optB88-vdW": 0.85, "RPBE": 0.9, "range": "0.16 eV, 20% of their mean size (0.11 eV without RPBE)"}, "reaction_energy_eV": {"rev-vdW-DF2": -0.09, "r²SCAN+rVV10": -0.11, "optB88-vdW": -0.11, "RPBE": 0.03, "range": "0.14 eV, of values near zero (0.02 eV without RPBE)", "signs": "too near zero to tell"}, "rates": {"about": "By transition-state theory, at kT/h over the highest in free energy of the top and the two sides, with no tunnelling, diffusion or count of equivalent paths. Where two fragments meet, a constant is per site, and is to be multiplied by both coverages. The adsorbate's atoms vibrate harmonically on a rigid slab, with imaginary modes and those under 50 cm⁻¹ raised to that, which understates the entropy of what is loosely bound.", "°C": [200, 300, 400], "forward": {"rev-vdW-DF2_zero_point_change_to_the_top_eV": -0.16, "rev-vdW-DF2_prefactor_over_the_top_at_300_°C_per_s": "3.4e+12", "log10_rate_constant_per_s": {"rev-vdW-DF2": [6.2, 7.3, 8.1], "r²SCAN+rVV10": [6.3, 7.4, 8.2], "optB88-vdW": [5.2, 6.5, 7.4], "RPBE": [4.6, 6.1, 7.1], "range": [1.7, 1.3, 1.1], "range_without_RPBE": [1.1, 0.9, 0.8]}}, "backward": {"rev-vdW-DF2_zero_point_change_to_the_top_eV": -0.05, "rev-vdW-DF2_prefactor_over_the_top_at_300_°C_per_s": "3.8e+12", "log10_rate_constant_per_s": {"rev-vdW-DF2": [4.1, 5.6, 6.7], "r²SCAN+rVV10": [4.0, 5.5, 6.6], "optB88-vdW": [2.9, 4.6, 5.8], "RPBE": [3.9, 5.4, 6.5], "range": [1.2, 1.0, 0.9], "range_without_RPBE": [1.2, 1.0, 0.9]}}}, "in_rev-vdW-DF2": {"apart": {"Rh(CH2CHCH2)2*": "Rh to 4 Rh and 2 Si; C to 1 Si (×2)", "Rh(CH2CHCH2)(CH2CHCH)*": "Rh to 3 Rh and 2 Si; C to 1 Si; C to 1 Rh and 1 Si", "H*": "H to 1 Si"}, "along_the_path": {"before": {"eV_against_the_top_on_the_structures_mesh": -0.11, "parting_C15–H16_Å": 1.15, "bonded": "Rh to 4 Rh and 2 Si; C to 1 Si (×2); C to 1 Rh and 1 Si"}, "top": {"eV_against_the_top_on_the_structures_mesh": 0.0, "parting_C15–H16_Å": 1.39, "bonded": "Rh to 4 Rh and 2 Si; C to 1 Si (×2); C to 1 Rh and 1 Si; H to 1 Si"}, "after": {"eV_against_the_top_on_the_structures_mesh": -0.82, "parting_C15–H16_Å": 2.53, "bonded": "Rh to 4 Rh and 2 Si; C to 1 Si (×2); C to 1 Rh; H to 1 Si"}}, "at_the_top": {"bonds_to_the_slab_Å": {"Rh1–Si(s)": [2.49, 2.5], "Rh1–Rh(s)": [2.69, 2.79, 2.94, 3.02], "C2–Si(s)": [1.95], "C10–Si(s)": [1.92], "C15–Rh(s)": [2.15], "C15–Si(s)": [2.35], "H16–Si(s)": [1.65]}, "own_bonds_Å": {"Rh1–C5": 2.17, "C2–C5": 1.5, "Rh1–C7": 2.17, "C5–C7": 1.41, "Rh1–C13": 2.15, "C10–C13": 1.52, "Rh1–C15": 2.42, "C13–C15": 1.45, "C15–H16": 1.39}, "bader_charge_e": -1.75, "bader_charges_e": {"Rh1": 0.03, "C2": -0.57, "C5": -0.07, "C7": -0.1, "C10": -0.62, "C13": -0.06, "C15": -0.24}, "work_function_eV": {"clean": 4.84, "with_it": 4.41}, "d_band_centre_of_the_bonded_atoms_when_clean_eV": -2.06, "largest_move_of_a_slab_atom_Å": 0.41, "wavenumbers_cm-1": "683i 89 99 124 140 166 179 205 232 305 372 381 421 443 451 516 526 637 676 695 720 746 863 865 883 896 910 990 1036 1045 1078 1134 1142 1148 1215 1264 1294 1363 1380 1389 1471 1565 2873 2933 2939 2953 2967 3008 3024 3026 3108", "structure_Å": "Rh1 0.00 0.00 1.04; C2 2.30 -1.33 2.32; H3 2.26 -2.36 2.70; H4 3.29 -0.90 2.54; C5 1.16 -0.49 2.81; H6 0.45 -0.99 3.48; C7 1.09 0.91 2.68; H8 1.95 1.47 2.31; H9 0.39 1.48 3.30; C10 -2.58 1.34 2.10; H11 -3.58 1.23 2.57; H12 -2.05 2.15 2.63; C13 -1.81 0.03 2.21; H14 -1.59 -0.27 3.25; C15 -2.15 -1.08 1.32; H16 -3.43 -1.51 1.63; H17 -1.71 -2.06 1.58; Si(s) 0.22 -0.16 -1.44; Rh(s) -2.10 -0.49 -0.74; Rh(s) 2.22 0.99 -0.76; Rh(s) -0.42 2.10 -0.60; Rh(s) -0.06 -2.44 -0.60; Si(s) 2.02 -1.32 0.39; Si(s) -2.70 1.76 0.24; Si(s) -4.09 -1.62 0.12"}}, "run_times": ["a search for a fragment's poses with the learned potential PET-MAD (113 atoms): 980 s on 16 vCPUs (AMD EPYC).", "a search for a step's saddles with the learned potential PET-MAD (113 atoms): 1,302 s on 16 vCPUs (Intel Xeon).", "rev-vdW-DF2 search for a saddle and its ends in our DFT code, with the learned potential PET-MAD choosing the steps (113 atoms): 1,183 s on 16 vCPUs (Intel Xeon).", "rev-vdW-DF2 relaxation of a slab in our DFT code (96 atoms): 34 s on 16 vCPUs (AMD EPYC).", "rev-vdW-DF2 single point on a slab in our DFT code, with a search for lower electronic states, 3 runs (96 to 113 atoms): 30 to 380 s each on 16 vCPUs (AMD EPYC, Intel Xeon).", "r²SCAN+rVV10 single point on a slab in our DFT code, with a search for lower electronic states, 2 runs (96 to 113 atoms): 138 to 166 s each on 16 vCPUs (AMD EPYC).", "optB88-vdW single point on a slab in our DFT code, with a search for lower electronic states, 2 runs (96 to 113 atoms): 26 to 69 s each on 16 vCPUs (AMD EPYC).", "RPBE single point on a slab in our DFT code, with a search for lower electronic states, 2 runs (96 to 113 atoms): 19 to 35 s each on 16 vCPUs (AMD EPYC).", "searches for saddles and their ends with a learned potential, and not DFT (113 atoms): 20 s on one shared H100.", "rev-vdW-DF2 force constants of an adsorbate by finite differences in our DFT code, 3 runs (113 atoms): 560 to 746 s each on 16 vCPUs (AMD EPYC)."]}